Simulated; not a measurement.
{"formula": "Cs2TlF6", "space_group": "Fm-3m", "property": "magnetic ground state among collinear orders", "method": {"name": "r²SCAN", "program": "dft", "known_error": "On oxides and halides that come out as metals without a U in our tests, it told rightly whether a magnet has a net moment or is an antiferromagnet in 25 of 44, and gave moments to 32 of 38 that have no magnetic order. Its competing phases and elements may have used any of our builds. Put on one zero, their energies agreed within 0.13 meV per atom in nine of ten, but about one magnetic run in fifty ended in another state."}, "notes": ["The moments are spins alone, and a site's is that within a sphere whose radius is about 0.4 of its atom's shortest bond.", "The values with spin–orbit coupling rest on a further run, with no atom moved and the spins started along c. All the others leave it out.", "Without a U, r²SCAN can turn an insulating oxide or halide with moments into a metal.", "r²SCAN can give a metal moments that are too large, or that the real one lacks, and can choose the wrong order."], "caution": "Some of these results are doubtful; see the notes after them.", "structure": {"cell": {"a": 9.179}, "sites": [["Cs", "8c", 0.25, 0.25, 0.25], ["Tl", "4a", 0, 0, 0], ["F", "24e", 0.23, 0, 0]], "relaxed_in": "r²SCAN", "starting_structure": "a calculated one from the Alexandria database"}, "values": {"magnetic_order": "ferromagnetic", "kind_of_order_is_decided_in_this_method": false, "net_moment_μB_per_formula_unit": 1.0, "magnetisation_T": 0.06, "site_moments_μB": {"Tl": 0.11, "F": 0.15}, "spin_polarisation_at_fermi_level_percent": -100, "whole_band_gap_of_the_insulating_spin_eV": 5.27, "with_spin_orbit": {"sizes_of_spin_moments_μB": {"F": 0.15}, "net_spin_moment_μB_per_formula_unit": 0.99}, "without_it_on_the_same_k_points": {"sizes_of_spin_moments_μB": {"F": 0.15}, "net_spin_moment_μB_per_formula_unit": 1.0}, "list_of_orders": [{"order": "parallel spins", "energy_meV_per_magnetic_atom": 0}, {"order": "spins opposed in half of the F–F pairs at 3.50 Å", "energy_meV_per_magnetic_atom": 1.8}, {"order": "spins opposed in 2/3 of the F–F pairs at 3.50 Å", "energy_meV_per_magnetic_atom": 3.6}, {"order": "no moments", "energy_meV_per_magnetic_atom": 25}]}, "ground_state": {"method": "r²SCAN", "program": "dft", "energy_above_hull_meV_per_atom": 73}, "notes_on_the_results": {"notes": ["By their coarse meshes of k-points, the list's energies can be several meV off.", "The polarisation is averaged over about 0.1 eV, and is negative since it favours the minority spin.", "The magnetic order is undecided, since the lowest states are too close to rank with confidence. One of them has opposed spins and no net moment, and the values are for another.", "This is the lowest state found from 12 collinear starts. The list's distances and energies, per Tl or F atom, are from rougher runs with fewer k-points, on the structure relaxed from parallel spins. With the full k-points, and relaxed only where that promised a gain, the best other state lies 1.8 meV per Tl or F atom higher.", "It is a half-metal, with its gap in the majority spin."]}}